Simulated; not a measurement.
{"material": "amorphous Y₀.₈Si₀.₂O₁.₆ on monolayer MoSe₂", "family": "amorphous insulators on monolayer channels", "design": {"channel": "MoSe2", "host": "Y", "guest": "Si", "share": 0.2, "nitrogen": 0}, "what": "one periodic stack of amorphous Y₀.₈Si₀.₂O₁.₆ and monolayer MoSe₂, with two interfaces", "formula": "Mo12Y36H8O76Se24Si9", "method": "A stack is periodic, with one perfect trigonal prismatic sheet of 12 formula units between the two faces of a film of the insulator. The film was melted and quenched alone by the learned potential PET-MAD, with every mass set to 25 u, and four hydrogens on each face, which extra anions balance (two H₂O in an oxide). Restraints kept it within 21 Å, the anions apart, and each hydrogen on an anion near its face. That potential, with D3's dispersion, laid the sheet on the film and set the stack's height. Then r²SCAN+rVV10 relaxed its atoms for up to about eight steps at Γ, and r²SCAN at one other k-point lined up the sheet and the film's middle by the potentials at their atoms. The insulator's edges are medians over 6 cells of the glass alone, which PET-MAD quenched and r²SCAN relaxed. They are from PBE0 with 1/ε∞ of exact exchange, in one snapshot of PET-MAD's zero-point and 300 K vibrations. The sheet is cut from the 2H crystal, as r²SCAN+rVV10 relaxes that. Its edges are the free sheet's in HSE06, each moved as spin–orbit coupling moves r²SCAN's. The code is our DFT code, but for the crystal, the spin–orbit shifts and the glass's ε∞, which are VASP's.", "check_against_measurements": {"summary": "This method failed its check, against 20 barriers for holes by photoemission on MoS₂ and WS₂ of one or more layers. A change of insulator was 1.31 eV off (root mean square), where 0.5 was allowed and predicting no change gives 1.28. The values were 1.0 eV off, and the worst, one each of TiO₂ and ZnO, 2.5 eV. Three changes of channel on silica were 0.95 eV off, against 0.57. Six conduction edges by internal photoemission were from 0.4 eV too low to 1.4 eV too high. These figures are from before hydrogen was tethered to the anions in the melt. The channel's gap, which the barrier for electrons subtracts, is unchecked, as are the density, the permittivity and the bonds.", "properties": {}}, "caveats": ["The barriers rest on the dipoles of the film's faces, which the potential and the assumed amount of hydrogen set, and the standard errors leave that out. The potential feels no long-range field, and nothing keeps a film unpolarised. So a stack's barriers are for the film's middle, between faces whose own can differ by 2 eV. An insulator that is grown on a sheet may meet it quite differently, and its screening of the sheet's gap isn't included.", "A stack has a gap if r²SCAN gives it over 0.3 eV at its one k-point. The others are averaged in, and the mean is unsound if they are the majority.", "By our own rule, a cell is partly crystallised if its cations' strongest Bragg peak is over half a perfect crystal's. Glassy ones have 0.15 to 0.4 of it, and some lie between.", "The hybrid's gaps of these glasses can miss those of real films by about 2 eV either way. Silica's is 9.9 eV against a measured 8.9 (Afanas'ev and Stesmans, 2000).", "The quick quench leaves defects in some films, such as molecules of water, or silicon with under four anions."], "this_stack": {"electron_barrier_ev": 3.381, "hole_barrier_ev": 1.092, "r2scan_gap_at_one_k_point_ev": 1.382}, "mean_of_all_stacks": {"electron_barrier_ev": 2.972, "hole_barrier_ev": 1.5, "percent_with_a_gap": 100.0}, "partly_crystallised": false, "strongest_bragg_peak_of_the_cations": 0.222, "closest_pair_across_without_hydrogen": {"atoms": "Se–O", "angstrom": 2.95}, "hydrogens_on_no_anion": 0, "oxygens_with_two_or_more_hydrogens": 0, "silicons_with_under_four_anions": 0, "quench_ps": 14.1, "structure_from_learned_potential": {"lattice_angstrom": [[11.46, 0.0, 0.0], [-5.73, 9.924, 0.0], [0.0, 0.0, 26.047]], "sites_fractional": [["Mo", 0.16, 0.6928, 0.051], ["Se", 0.8242, 0.3596, 0.9886], ["Se", 0.8255, 0.3601, 0.1147], ["Mo", 0.3268, 0.0255, 0.051], ["Se", 0.9928, 0.6919, 0.9873], ["Se", 0.9928, 0.6935, 0.1145], ["Mo", 0.1606, 0.1932, 0.0507], ["Se", 0.8267, 0.86, 0.9865], ["Se", 0.8256, 0.8594, 0.1139], ["Mo", 0.3268, 0.5267, 0.0507], ["Se", 0.9931, 0.1945, 0.9878], ["Se", 0.9927, 0.1927, 0.1141], ["Mo", 0.4923, 0.8583, 0.0506], ["Se", 0.1597, 0.5268, 0.9875], ["Se", 0.1602, 0.5265, 0.1146], ["Mo", 0.4928, 0.3596, 0.0507], ["Se", 0.161, 0.026, 0.9875], ["Se", 0.1591, 0.0258, 0.1141], ["Mo", 0.6587, 0.6941, 0.0497], ["Se", 0.3269, 0.3596, 0.9871], ["Se", 0.3264, 0.3598, 0.1142], ["Mo", 0.8257, 0.0256, 0.0505], ["Se", 0.4915, 0.6923, 0.9864], ["Se", 0.4932, 0.6929, 0.1141], ["Mo", 0.6583, 0.192, 0.0512], ["Se", 0.326, 0.859, 0.9873], ["Se", 0.3267, 0.8591, 0.1145], ["Mo", 0.826, 0.5274, 0.0512], ["Se", 0.4928, 0.192, 0.9872], ["Se", 0.4925, 0.1928, 0.1144], ["Mo", 0.9926, 0.8593, 0.0505], ["Se", 0.6597, 0.5261, 0.987], ["Se", 0.6591, 0.5292, 0.113], ["Mo", 0.9933, 0.361, 0.0513], ["Se", 0.6589, 0.026, 0.9873], ["Se", 0.6595, 0.0257, 0.1139], ["O", 0.2951, 0.816, 0.3713], ["O", 0.5521, 0.6966, 0.6181], ["O", 0.12, 0.2685, 0.5821], ["Y", 0.6349, 0.1369, 0.7898], ["Y", 0.3858, 0.7584, 0.7668], ["Y", 0.897, 0.493, 0.4654], ["Y", 0.9709, 0.4438, 0.3282], ["O", 0.2457, 0.0875, 0.5241], ["Y", 0.3995, 0.0241, 0.5468], ["Y", 0.9812, 0.2055, 0.8377], ["O", 0.7092, 0.108, 0.7089], ["O", 0.2881, 0.3499, 0.371], ["Y", 0.1513, 0.4073, 0.6468], ["Y", 0.4802, 0.8518, 0.4202], ["O", 0.8421, 0.8032, 0.7741], ["Y", 0.5856, 0.3778, 0.5308], ["O", 0.935, 0.645, 0.6488], ["O", 0.0802, 0.9862, 0.6112], ["O", 0.4879, 0.4067, 0.78], ["O", 0.8186, 0.7924, 0.2957], ["Si", 0.6096, 0.375, 0.7948], ["O", 0.9501, 0.2349, 0.3389], ["Y", 0.8152, 0.9729, 0.7451], ["Y", 0.2497, 0.187, 0.6164], ["O", 0.6938, 0.5815, 0.7038], ["O", 0.4532, 0.2297, 0.596], ["O", 0.056, 0.7011, 0.4875], ["Si", 0.2691, 0.1751, 0.4727], ["O", 0.0122, 0.0518, 0.8795], ["O", 0.4127, 0.3185, 0.4743], ["Y", 0.0353, 0.9223, 0.8201], ["O", 0.6527, 0.9398, 0.4761], ["O", 0.3448, 0.1823, 0.696], ["Y", 0.4696, 0.333, 0.3885], ["O", 0.6093, 0.5064, 0.6066], ["O", 0.8045, 0.5187, 0.539], ["Y", 0.7148, 0.9244, 0.3137], ["O", 0.2558, 0.0842, 0.7998], ["O", 0.8765, 0.3337, 0.5262], ["Y", 0.0415, 0.8609, 0.541], ["Si", 0.8986, 0.8242, 0.3499], ["Y", 0.3369, 0.4921, 0.4611], ["O", 0.1189, 0.369, 0.7793], ["O", 0.8894, 0.9552, 0.3728], ["Si", 0.4825, 0.5351, 0.6033], ["Y", 0.8966, 0.4639, 0.5974], ["Y", 0.9619, 0.5534, 0.8466], ["O", 0.8327, 0.8332, 0.5622], ["O", 0.8007, 0.6883, 0.3852], ["O", 0.1842, 0.6171, 0.8123], ["O", 0.748, 0.5234, 0.8051], ["O", 0.7027, 0.7202, 0.4719], ["Si", 0.2168, 0.6534, 0.3669], ["O", 0.4383, 0.9636, 0.7861], ["Y", 0.1673, 0.734, 0.653], ["Y", 0.1607, 0.8654, 0.4214], ["O", 0.5515, 0.7766, 0.3547], ["Y", 0.7082, 0.1104, 0.5301], ["O", 0.5324, 0.6301, 0.256], ["O", 0.2153, 0.8391, 0.5798], ["O", 0.167, 0.2349, 0.4645], ["O", 0.1517, 0.4909, 0.4858], ["O", 0.6583, 0.4194, 0.2123], ["Y", 0.5802, 0.8975, 0.6538], ["Y", 0.095, 0.1705, 0.3831], ["O", 0.3681, 0.434, 0.6427], ["O", 0.0256, 0.0926, 0.7778], ["Y", 0.5883, 0.7703, 0.5321], ["O", 0.6311, 0.3019, 0.7433], ["Y", 0.85, 0.9451, 0.4626], ["O", 0.7933, 0.9057, 0.665], ["O", 0.5865, 0.8048, 0.7371], ["O", 0.7094, 0.3016, 0.6412], ["Si", 0.8376, 0.1922, 0.3869], ["O", 0.5392, 0.4465, 0.3207], ["O", 0.4478, 0.523, 0.5427], ["Y", 0.6211, 0.6387, 0.7723], ["Si", 0.1154, 0.5074, 0.7661], ["O", 0.9349, 0.3252, 0.6603], ["O", 0.0293, 0.9299, 0.4648], ["O", 0.1143, 0.8196, 0.728], ["O", 0.5775, 0.1886, 0.5102], ["O", 0.4145, 0.702, 0.4872], ["Si", 0.7765, 0.2125, 0.6605], ["Y", 0.5552, 0.349, 0.6715], ["O", 0.2729, 0.1119, 0.4161], ["O", 0.018, 0.7501, 0.8538], ["O", 0.4555, 0.6445, 0.8164], ["O", 0.3789, 0.8629, 0.6852], ["O", 0.7545, 0.1031, 0.6156], ["O", 0.8369, 0.3323, 0.398], ["O", 0.0517, 0.8625, 0.3517], ["Y", 0.228, 0.6916, 0.5209], ["Y", 0.0348, 0.2857, 0.5106], ["Y", 0.7766, 0.7139, 0.632], ["Y", 0.2266, 0.2455, 0.7491], ["O", 0.6512, 0.9262, 0.2393], ["Si", 0.6815, 0.6127, 0.4282], ["Y", 0.3134, 0.9941, 0.7306], ["O", 0.5888, 0.2672, 0.8386], ["O", 0.9642, 0.4931, 0.7641], ["O", 0.5271, 0.9214, 0.5722], ["Y", 0.899, 0.6433, 0.7352], ["O", 0.5242, 0.5484, 0.4096], ["O", 0.3138, 0.6114, 0.3979], ["O", 0.6956, 0.062, 0.3727], ["O", 0.0628, 0.5966, 0.3897], ["O", 0.1928, 0.5704, 0.3132], ["O", 0.7859, 0.0865, 0.8105], ["O", 0.1267, 0.5633, 0.6002], ["O", 0.885, 0.0768, 0.5302], ["O", 0.9224, 0.1669, 0.4325], ["Y", 0.9332, 0.0516, 0.608], ["O", 0.3354, 0.8954, 0.476], ["O", 0.954, 0.3649, 0.8785], ["Y", 0.4208, 0.5651, 0.3317], ["O", 0.2024, 0.5758, 0.7131], ["O", 0.8451, 0.4886, 0.2811], ["Y", 0.6909, 0.5698, 0.2692], ["O", 0.6865, 0.4759, 0.4432], ["O", 0.1224, 0.2175, 0.6798], ["H", 0.7903, 0.4291, 0.253], ["H", 0.5722, 0.3436, 0.204], ["H", 0.5521, 0.7152, 0.2403], ["H", 0.6404, 0.9562, 0.2064], ["H", 0.0031, 0.0334, 0.9157], ["H", 0.3314, 0.1163, 0.8232], ["H", 0.3918, 0.584, 0.8411], ["H", 0.922, 0.3441, 0.9136]]}, "structure_after_r2scan": {"lattice_angstrom": [[11.46, 0.0, 0.0], [-5.73, 9.924, 0.0], [0.0, 0.0, 26.047]], "sites_fractional": [["Mo", 0.1604, 0.746, 0.0409], ["Se", 0.8272, 0.4148, 0.9772], ["Se", 0.8285, 0.4135, 0.1049], ["Mo", 0.3293, 0.0794, 0.0421], ["Se", 0.9939, 0.747, 0.9774], ["Se", 0.9942, 0.746, 0.1052], ["Mo", 0.1625, 0.2463, 0.0419], ["Se", 0.8263, 0.912, 0.978], ["Se", 0.8262, 0.9117, 0.1052], ["Mo", 0.3271, 0.5792, 0.0403], ["Se", 0.9961, 0.2437, 0.9776], ["Se", 0.9941, 0.2464, 0.1049], ["Mo", 0.4937, 0.9119, 0.0408], ["Se", 0.1592, 0.5793, 0.9761], ["Se", 0.1601, 0.5784, 0.1041], ["Mo", 0.4953, 0.4134, 0.0414], ["Se", 0.1648, 0.0807, 0.9789], ["Se", 0.1618, 0.0794, 0.1058], ["Mo", 0.6595, 0.7452, 0.0407], ["Se", 0.3282, 0.4118, 0.9773], ["Se", 0.3288, 0.4146, 0.1051], ["Mo", 0.8274, 0.079, 0.0413], ["Se", 0.4937, 0.7458, 0.9766], ["Se", 0.493, 0.7449, 0.1047], ["Mo", 0.6613, 0.2467, 0.0411], ["Se", 0.3274, 0.9133, 0.9773], ["Se", 0.3276, 0.9109, 0.1052], ["Mo", 0.827, 0.5803, 0.0414], ["Se", 0.4942, 0.2459, 0.9776], ["Se", 0.4961, 0.2472, 0.1054], ["Mo", 0.9947, 0.9133, 0.0416], ["Se", 0.6605, 0.5791, 0.977], ["Se", 0.6612, 0.581, 0.1052], ["Mo", 0.9938, 0.412, 0.0403], ["Se", 0.661, 0.0795, 0.9772], ["Se", 0.6604, 0.0789, 0.1047], ["O", 0.2978, 0.8035, 0.3759], ["O", 0.5514, 0.6807, 0.6212], ["O", 0.1355, 0.2687, 0.5825], ["Y", 0.6482, 0.1275, 0.8018], ["Y", 0.3913, 0.7447, 0.7701], ["Y", 0.9043, 0.482, 0.4706], ["Y", 0.9719, 0.4332, 0.332], ["O", 0.2483, 0.0775, 0.527], ["Y", 0.4007, 0.0128, 0.5495], ["Y", 0.9776, 0.1656, 0.84], ["O", 0.7322, 0.1122, 0.7204], ["O", 0.2862, 0.333, 0.3711], ["Y", 0.1651, 0.4045, 0.6473], ["Y", 0.4812, 0.837, 0.4257], ["O", 0.8344, 0.7738, 0.7686], ["Y", 0.5921, 0.3694, 0.5322], ["O", 0.9393, 0.6366, 0.6578], ["O", 0.0656, 0.9758, 0.6128], ["O", 0.4536, 0.372, 0.7784], ["O", 0.8275, 0.7933, 0.2967], ["Si", 0.5681, 0.3317, 0.7963], ["O", 0.9547, 0.2258, 0.3434], ["Y", 0.8007, 0.9444, 0.7489], ["Y", 0.2503, 0.1716, 0.6156], ["O", 0.683, 0.5516, 0.7052], ["O", 0.4591, 0.2194, 0.5977], ["O", 0.0616, 0.691, 0.4927], ["Si", 0.2718, 0.1642, 0.4753], ["O", 0.0159, 0.0081, 0.8738], ["O", 0.4162, 0.3063, 0.4755], ["Y", 0.047, 0.897, 0.8055], ["O", 0.6558, 0.9299, 0.4809], ["O", 0.3362, 0.1618, 0.6938], ["Y", 0.4641, 0.3153, 0.3884], ["O", 0.6191, 0.4964, 0.6084], ["O", 0.8124, 0.5059, 0.543], ["Y", 0.7119, 0.9108, 0.3173], ["O", 0.2652, 0.076, 0.8014], ["O", 0.8786, 0.3189, 0.5325], ["Y", 0.0305, 0.8428, 0.5451], ["Si", 0.8996, 0.8143, 0.3525], ["Y", 0.3391, 0.4799, 0.4657], ["O", 0.1198, 0.3418, 0.7857], ["O", 0.8875, 0.9414, 0.3774], ["Si", 0.4909, 0.5214, 0.6056], ["Y", 0.9018, 0.455, 0.6033], ["Y", 0.0006, 0.5401, 0.8548], ["O", 0.8159, 0.7939, 0.5632], ["O", 0.7921, 0.669, 0.3812], ["O", 0.1943, 0.5906, 0.819], ["O", 0.7071, 0.4792, 0.8015], ["O", 0.7024, 0.7136, 0.4683], ["Si", 0.2182, 0.6411, 0.3713], ["O", 0.459, 0.9498, 0.7928], ["Y", 0.1678, 0.7362, 0.6591], ["Y", 0.161, 0.8507, 0.4264], ["O", 0.5507, 0.7642, 0.3589], ["Y", 0.7089, 0.0967, 0.5357], ["O", 0.5398, 0.6301, 0.2611], ["O", 0.2145, 0.8354, 0.5853], ["O", 0.1685, 0.2229, 0.467], ["O", 0.1534, 0.4809, 0.492], ["O", 0.6868, 0.4671, 0.2033], ["Y", 0.5754, 0.878, 0.6547], ["Y", 0.0955, 0.1568, 0.3859], ["O", 0.3765, 0.4179, 0.6449], ["O", 0.0181, 0.0656, 0.7751], ["Y", 0.5964, 0.7561, 0.5355], ["O", 0.5777, 0.241, 0.7477], ["Y", 0.8516, 0.9362, 0.4665], ["O", 0.7899, 0.8997, 0.6666], ["O", 0.5804, 0.7782, 0.7372], ["O", 0.7265, 0.3078, 0.6556], ["Si", 0.8406, 0.182, 0.3907], ["O", 0.5368, 0.4316, 0.3207], ["O", 0.455, 0.5079, 0.545], ["Y", 0.6087, 0.6071, 0.7727], ["Si", 0.1215, 0.4814, 0.7714], ["O", 0.942, 0.2983, 0.6567], ["O", 0.0269, 0.914, 0.4691], ["O", 0.1371, 0.8308, 0.7363], ["O", 0.5817, 0.1775, 0.5141], ["O", 0.4177, 0.6881, 0.4914], ["Si", 0.7808, 0.2036, 0.6683], ["Y", 0.55, 0.3336, 0.6731], ["O", 0.2719, 0.0973, 0.4191], ["O", 0.9811, 0.6978, 0.8325], ["O", 0.4567, 0.6268, 0.8204], ["O", 0.3837, 0.8516, 0.6907], ["O", 0.7314, 0.0886, 0.6232], ["O", 0.8413, 0.3225, 0.4022], ["O", 0.0518, 0.8505, 0.3566], ["Y", 0.2346, 0.6839, 0.5272], ["Y", 0.0349, 0.2718, 0.5134], ["Y", 0.7826, 0.7078, 0.6392], ["Y", 0.2245, 0.2248, 0.7486], ["O", 0.6521, 0.9235, 0.2421], ["Si", 0.6812, 0.5991, 0.4279], ["Y", 0.3492, 0.0031, 0.736], ["O", 0.5499, 0.233, 0.8435], ["O", 0.9714, 0.4696, 0.772], ["O", 0.5199, 0.899, 0.5744], ["Y", 0.8833, 0.6073, 0.7463], ["O", 0.5219, 0.5293, 0.4108], ["O", 0.3128, 0.5954, 0.4021], ["O", 0.699, 0.0522, 0.3757], ["O", 0.0644, 0.5854, 0.3941], ["O", 0.1935, 0.5591, 0.3172], ["O", 0.7779, 0.043, 0.8192], ["O", 0.1316, 0.562, 0.6071], ["O", 0.8862, 0.0633, 0.5391], ["O", 0.9224, 0.1545, 0.4371], ["Y", 0.9425, 0.0679, 0.6196], ["O", 0.3379, 0.8827, 0.48], ["O", 0.9017, 0.3108, 0.8679], ["Y", 0.4192, 0.5521, 0.3347], ["O", 0.2084, 0.5536, 0.7195], ["O", 0.847, 0.4802, 0.2837], ["Y", 0.6985, 0.5697, 0.2754], ["O", 0.6948, 0.4703, 0.4471], ["O", 0.1221, 0.2079, 0.6788], ["H", 0.8147, 0.4449, 0.2495], ["H", 0.6025, 0.3863, 0.197], ["H", 0.5566, 0.7119, 0.2435], ["H", 0.6167, 0.9577, 0.2168], ["H", 0.9812, 0.9623, 0.906], ["H", 0.3379, 0.1162, 0.8266], ["H", 0.386, 0.5612, 0.8418], ["H", 0.8529, 0.2827, 0.8998]]}, "definitions": "The barrier for holes is the channel's valence edge less the insulator's, and that for electrons is the insulator's conduction edge less the channel's. By our own rule, the glass's valence edge passes over one filled level for every 20 anions, which in oxides usually puts it 0.2 to 0.7 eV under the highest, and with nitrogen can put it further. Its conduction edge passes over up to as many empty levels that are spread over fewer than ten atoms.", "run_times": ["r²SCAN and HSE06 on the channel in our DFT code, 2 runs (3 to 12 atoms): 10 to 58 s each on 16 vCPUs (AMD EPYC).", "melt, quench and vibrations of the glass with PET-MAD, 6 runs (104 atoms): 2,905 to 3,006 s each on 4 vCPUs (AMD EPYC).", "r²SCAN relaxation of the glass in our DFT code, 6 runs (104 atoms): 149 to 583 s each on 16 vCPUs (AMD EPYC, Intel Xeon).", "levels of the glass in our DFT code, once with HSE06 and twice with dielectric-dependent PBE0, 6 runs (104 atoms): 224 to 432 s each on 16 vCPUs (AMD EPYC, Intel Xeon).", "melt and quench of the film with PET-MAD, 16 runs (129 atoms): 1,687 to 2,812 s each on 4 vCPUs (AMD EPYC).", "relaxation of the sheet on the film with PET-MAD and D3, 16 runs (165 atoms): 258 to 658 s each on 4 vCPUs (AMD EPYC, Intel Xeon).", "r²SCAN+rVV10 relaxation of the stack in our DFT code, 16 runs (165 atoms): 58 to 245 s each on 16 vCPUs (AMD EPYC, Intel Xeon)."]}